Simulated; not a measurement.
{"formula": "Co2PdTe6", "space_group": "P-31m", "property": "electric field gradients and quadrupole couplings", "method": {"name": "r²SCAN+rVV10", "program": "our DFT code", "known_error": "In our tests on 74 crystals, 83 quadrupole couplings of various elements lay typically 10% from the measured ones, and within 25% four times in five, though small ones can be far off."}, "notes": ["The gradients are for atoms at rest. Vzz is the tensor's principal value of largest size. A coupling is the size of eQVzz/h, for the isotope's tabulated quadrupole moment Q (Stone, IAEA, INDC(NDS)-0833, 2021).", "Spin–orbit coupling is left out, which can move the gradients at and beside Te. In our tests it moved some heavy elements' by next to nothing, and Bi's in Bi₂Se₃ by over half.", "The gradient at Pd is what is left of large parts that cancel. In our repeats of gradients over 0.3 × 10²¹ V/m² that passed our other checks, our DFT code's and VASP's sizes differed by over a quarter at 3 of 36 sites of Pd and 12 of 55 of Pt."], "caution": "Some of these results are doubtful; see the notes after them.", "structure": {"cell": {"a": 6.702, "c": 5.344}, "sites": [["Co", "2c", "1/3", "2/3", 0], ["Pd", "1a", 0, 0, 0], ["Te", "6k", 0.3501, 0, 0.2464]], "relaxed_in": "r²SCAN+rVV10", "starting_structure": "a calculated one from the Alexandria database"}, "values": {"sites": {"Co": {"Vzz_1e21_V_per_m2": 2.02, "asymmetry": 0.0, "Vzz_axis": "along c", "isotope": "59Co", "quadrupole_coupling_size_MHz": 20.5, "highest_NQR_line_MHz": 4.39}, "Pd": {"Vzz_1e21_V_per_m2": 1.22, "asymmetry": 0.0, "isotope": "105Pd", "quadrupole_coupling_size_MHz": 19.5, "highest_NQR_line_MHz": 5.86}, "Te": {"Vzz_1e21_V_per_m2": 15.9, "asymmetry": 0.44}}}, "ground_state": {"method": "r²SCAN+rVV10", "program": "our DFT code", "energy_above_hull_meV_per_atom": 7, "magnetic_order": "none"}, "repeats": [{"of": "a calculation of field gradients", "report": ["Electric field gradients at Co, by VASP in r²SCAN+rVV10, for the crystal at rest. Vzz is the tensor's principal value of largest size, in 10²¹ V/m², and η its asymmetry. C_Q is the size of eQVzz/h, for ⁵⁹Co, which has spin 7/2 and Q = +420 mb. Every atom is held where it was in our DFT code's calculation of the field gradients.", "Co: Vzz = +2.04 along c and η = 0, so ⁵⁹Co has C_Q = 20.7 MHz and its highest NQR line at 4.44 MHz.", "Vzz at other sites: Pd +1.44, Te +15.5.", "Spin–orbit coupling is left out, which can move the gradients at and beside Te.", "In our tests in r²SCAN, gradients of over 10²¹ V/m² differed between the two codes by 2.5% in the median, and by 14% or more at one site in ten.", "The number of sites follows from the structure, which the repeat holds, so it isn't checked."]}], "notes_on_the_results": {"notes": ["By Löwdin's projections, Co's d orbitals hold 7.99 electrons, and dxy + dx²−y² − (dxz + dyz)/2 − dz² is +0.02, with z along the axis of Vzz. These counts move charge from anions to cations, so they compare only between sites with like neighbours, and to about 0.03 electron. A positive imbalance makes Vzz more positive, but uneven p orbitals, which aren't counted, often outweigh it.", "At Pd and Te, a coarser mesh of k-points may change the gradient by up to a quarter, or by 0.04 × 10²¹ V/m² where it is small."]}, "run_times": {"this_property": ["Our DFT code, r²SCAN+rVV10 single point with electric field gradients, 2 runs (9 atoms): 13 s (1,200 k-points) and 20 s (2,160 k-points) on 16 vCPUs (AMD EPYC).", "Our DFT code, r²SCAN+rVV10 single point (9 atoms, 576 k-points): 12 s on 16 vCPUs (AMD EPYC).", "Together these used 12 vCPU-minutes."]}}